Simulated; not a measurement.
{"formula": "Ti2(SO4)3", "space_group": "P-1", "property": "vacancy", "of": {"defect": "O vacancy", "site": ["O", "2i", 0.1171, 0.893, 0.762], "charge": 0}, "method": {"name": "r²SCAN+U (U = 1.4 eV on Ti) supercell, relaxed in a fixed cell", "program": "dft", "known_error": ""}, "notes": ["It is in a ferromagnetic supercell of 136 atoms that repeats every 12.3 Å.", "With a U, the energy of elemental O has a shift that is fitted to measured formation enthalpies.", "In the compound the chemical potential of O is at most its element's, and wherever it is lower, the vacancy costs less by as much.", "Only the neutral defect was calculated, though in a crystal with a gap a charged one may cost less.", "An element's sites are numbered in the order in which the structure lists them.", "The remaining notes are on the crystal's structure and ground state.", "r²SCAN+U can choose the wrong magnetic order, or give one to a crystal that really has none.", "A U can give moments to a compound with one d electron that really has none, as it does the metal SrVO₃, and VO₂, whose ions really pair.", "With a U, an order of the d orbitals can distort a crystal far more than it really does."], "caution": "Some of these results are doubtful; see the notes after them.", "structure": {"cell": {"a": 8.4, "b": 8.406, "c": 8.924, "alpha": 62.94, "beta": 62.1, "gamma": 60.76}, "sites": [["Ti", "2i", 0.1438, 0.1425, 0.068], ["Ti", "2i", 0.3526, 0.3543, 0.4474], ["S", "2i", 0.0325, 0.4677, 0.2471], ["S", "2i", 0.2524, 0.9631, 0.7497], ["S", "2i", 0.4512, 0.7551, 0.2557], ["O", "2i", 0.02, 0.62, 0.0794], ["O", "2i", 0.1136, 0.2809, 0.2156], ["O", "2i", 0.1171, 0.893, 0.762], ["O", "2i", 0.1598, 0.4769, 0.3101], ["O", "2i", 0.1601, 0.5143, 0.6202], ["O", "2i", 0.2042, 0.9848, 0.9234], ["O", "2i", 0.2339, 0.1514, 0.6142], ["O", "2i", 0.2622, 0.8891, 0.2363], ["O", "2i", 0.3949, 0.2007, 0.907], ["O", "2i", 0.4511, 0.83, 0.7054], ["O", "2i", 0.465, 0.7685, 0.4083], ["O", "2i", 0.4657, 0.5593, 0.2892]], "relaxed_in": "r²SCAN+U (U = 1.4 eV on Ti)", "starting_structure": "a calculated one from the Materials Project"}, "values": {"formation_energy_with_its_atom_put_in_its_element_eV": 3.1, "element_as": "O₂'s fitted energy", "change_of_net_moment_muB": 0.0}, "ground_state": {"method": "r²SCAN+U", "program": "dft", "energy_above_hull_meV_per_atom": 9, "magnetic_order": "ferromagnetic", "kind_of_order_is_decided_in_this_method": false}, "notes_on_the_results": {"notes": ["Of the sites that DFT relaxed, the cheapest is O3.", "Relaxing moves the nearest atom, S, by 0.25 Å inwards.", "The crystal's gap in r²SCAN+U is 1.70 eV, and the vacancy leaves no level deep in it, and no free electrons or holes. Its empty levels lie down to about 0.2 eV under the conduction band, and its filled levels lie in the valence band or near it, so any electrons that it frees lie that low, which doesn't rule out a deep donor.", "Taken as a simple anion's, the vacancy frees two electrons. A U can hold them on single atoms, so relaxations were started with them on chosen atoms, and with none chosen. In the lowest, no single atom with a U takes up much of them. Every start ended in that state. Other placements may be lower.", "A learned potential (PET-OMat) gave DFT its first guesses, and found no other low minimum by pushing the atoms around this vacancy. Also relaxed: O2, 0.02 eV higher (its largest move is O's 0.36 Å); O6, 0.03 eV higher (its largest move is S's 0.29 Å); O9, 0.03 eV higher (its largest move is O's 0.32 Å); O8, 0.04 eV higher; O11, 0.08 eV higher; O5, 0.09 eV higher; O1, 0.10 eV higher; O7, 0.13 eV higher; O10, 0.16 eV higher; O4, 0.19 eV higher; O12, 0.21 eV higher.", "The remaining notes are on the crystal's structure and ground state.", "The crystal's relaxation began in space group R-3 with 34 atoms in the primitive cell, and didn't keep that symmetry.", "The magnetic order is undecided, since the lowest states are too close to rank with confidence.", "The gap depends on the order: in r²SCAN+U and on the same k-points, another state, with opposed spins and no net moment, has a gap that is 0.07 eV wider."]}, "run_times": {"this_property": ["The learned potential PET-OMat, relaxations of a supercell with a vacancy (135 atoms, 12 defect positions): 7.7 min on 16 vCPUs (Intel Xeon).", "r²SCAN+U relaxation in a fixed cell, 37 runs (8 k-points, spin-polarised): from 5.1 min (135 atoms, 8 steps) to 25 min (135 atoms, 10 steps) on 16 vCPUs, summing to 8.0 h.", "r²SCAN+U single point, 20 runs (spin-polarised): from 30 s (34 atoms, 32 k-points) to 7.2 min (135 atoms, 12 k-points) on 16 vCPUs, summing to 77 min.", "Together these used 151 vCPU-hours.", "Its runs, timed or not, include those on the perfect crystal, but not any shared ones behind its element's energy."]}}